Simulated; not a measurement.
{"formula": "TiTaCrCo", "space_group": "F-43m", "property": "plasma frequency and Fermi velocity", "method": {"name": "r²SCAN", "program": "The DFT code and BoltzTraP2 26.3.1", "known_error": "In our tests on 28 metals, its plasma frequencies missed the measured ones by 13% in the median and were mostly too high, most of all in the magnets Fe and FeSn, at 1.7 and 2.6 times the measured."}, "notes": ["BoltzTraP2 interpolated the bands from 2816 irreducible k-points. The sums over the Fermi surface are at 300 K, without spin–orbit coupling. The plasma frequency is Drude's, unscreened. All electrons are taken to have one mean free path λ, which isn't calculated. Correlations that make electrons heavier are left out.", "These are the figures of the magnetic order that is given, and can change much with that order.", "The remaining notes are on the crystal's structure and ground state.", "r²SCAN puts the magnetic metals Cr, Fe and Co too low in energy beside many of their compounds, so one that has been made can seem unstable, most of all where that element is among its competing phases.", "r²SCAN can give a metal moments that are too large, or that the real one lacks, and can choose the wrong order."], "values": {"plasma_frequency_eV": 3.15, "rms_fermi_velocity_1e5_m_per_s": 3.78, "resistivity_times_mean_free_path_1e-16_ohm_m2": 20.2}, "structure": {"cell": {"a": 6.046}, "sites": [["Ti", "4a", 0, 0, 0], ["Ta", "4b", 0.5, 0.5, 0.5], ["Cr", "4c", 0.25, 0.25, 0.25], ["Co", "4d", 0.75, 0.75, 0.75]], "relaxed_in": "r²SCAN", "starting_structure": "a calculated one from the Alexandria database"}, "ground_state": {"method": "r²SCAN", "program": "dft", "energy_above_hull_meV_per_atom": 115, "magnetic_order": "antiferromagnetic"}, "notes_on_the_results": {"notes": ["On their own k-mesh, these sums have 0.37 states per eV and atom at the Fermi level."]}, "run_times": {"this_property": ["r²SCAN single point with band energies, 13 runs (8 atoms, 768 k-points, spin-polarised): from 13 s (bands at 75 k-points) to 99 s (bands at 544 k-points) on 16 vCPUs, summing to 9.0 min.", "BoltzTraP2, band interpolation and Boltzmann transport, 5 runs (8 atoms, 14 bands): from 7 s (75 irreducible k-points) to 93 s (2,816 irreducible k-points) on 4 vCPUs (AMD EPYC), summing to 2.2 min.", "Together these used 2.5 vCPU-hours."]}}